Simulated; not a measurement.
{"formula": "NaY(PO4)F", "space_group": "C2/m", "property": "band gap", "method": {"name": "HSE06, without phonons or spin–orbit coupling, but for the values that name the coupling", "program": "dft"}, "notes": ["HSE06's band edges were sought on its k-mesh, at points where the ground state's bands lie at or near their edges, and where its own levels pointed to a narrower gap. So a place that symmetry doesn't fix is usually taken from those bands, and is only rough.", "Coordinates of k are in the reciprocal axes of the conventional cell."], "values": {"band_gap_eV": 7.52, "gap_type": "indirect", "valence_top_at": "near k = (0.41, 0, 0.35)", "conduction_bottom_at": "Γ", "least_direct_gap_eV": 7.59, "least_direct_gap_at": "Γ", "band_gap_with_spin_orbit_eV": 7.52}, "structure": {"cell": {"a": 8.916, "b": 6.936, "c": 6.472, "beta": 105.99}, "sites": [["Na", "4g", 0, 0.205, 0], ["Y", "4i", 0.2172, 0, 0.6175], ["P", "4i", 0.346, 0, 0.2233], ["O", "4i", 0.2411, 0, 0.992], ["O", "4i", 0.4821, 0, 0.7744], ["O", "8j", 0.1938, 0.3243, 0.6544], ["F", "4i", 0.0192, 0, 0.3096]], "relaxed_in": "r²SCAN", "starting_structure": "a calculated one from the Materials Project"}, "ground_state": {"method": "r²SCAN", "program": "dft", "energy_above_hull_meV_per_atom": 2, "band_gap_eV": 6.43, "magnetic_order": "none"}, "notes_on_the_results": {"notes": ["Spin–orbit coupling doesn't change the gap in r²SCAN on this structure, and so is taken not to change HSE06's."], "on_the_method": {"known_error": "In our tests on 19 crystals other than halides to which it gave over 6 eV, HSE06 missed the measured gap, mostly an edge of absorption, by 0.65 eV on average, and was usually too narrow."}}, "run_times": {"this_property": ["HSE06 single point with band energies (16 atoms, 30 k-points, bands at 6 k-points): 19 s on 16 vCPUs (AMD EPYC).", "r²SCAN+SOC single point with band energies (16 atoms, 48 k-points, with a search for the band edges over many further k-points): 11 s on 16 vCPUs (AMD EPYC).", "Together these used 8.0 vCPU-minutes.", "Of these, the runs added for a study of the band edges with spin–orbit coupling (methods run: r²SCAN+SOC) used 2.9 vCPU-minutes.", "A calculation may also rest on runs that weren't added for it."]}}